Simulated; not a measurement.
{"formula": "Sc8C3As2", "space_group": "C2/m", "property": "electric field gradients and quadrupole couplings", "method": {"name": "r²SCAN", "program": "dft", "known_error": "In our tests on 74 crystals, none a known magnet or with a U, 83 quadrupole couplings lay typically 10% from the measured ones, but small ones can be far off, and in four salts with nearly degenerate d orbitals Fe's Mössbauer splittings were mostly 1.6 to 3 times too large."}, "notes": ["The gradients are for atoms at rest. Vzz is the tensor's principal value of largest size. A coupling is the size of eQVzz/h, for the isotope's tabulated quadrupole moment Q (Stone, IAEA, INDC(NDS)-0833, 2021). A site's number counts its element's sites in the structure's order.", "The gradients are those of the magnetic state, whose order, uneven filling of the orbitals or slight distortion can give a site a gradient or an asymmetry that the structure's symmetry forbids. Where it makes a site's atoms differ, the largest is given. An NQR line leaves out the hyperfine field of that order, which would split it."], "caution": "Some of these results are doubtful; see the notes after them.", "values": {"sites": {"Sc1": {"Vzz_1e21_V_per_m2": -4.33, "asymmetry": 0.48, "isotope": "45Sc", "quadrupole_coupling_size_MHz": 23.1, "highest_NQR_line_MHz": 4.82}, "Sc2": {"Vzz_1e21_V_per_m2": 6.69, "asymmetry": 0.61, "isotope": "45Sc", "quadrupole_coupling_size_MHz": 35.6, "highest_NQR_line_MHz": 7.32}, "Sc3": {"Vzz_1e21_V_per_m2": -2.74, "asymmetry": 0.69, "isotope": "45Sc", "quadrupole_coupling_size_MHz": 14.6, "highest_NQR_line_MHz": 2.97}, "C1": {"Vzz_1e21_V_per_m2": -0.81, "asymmetry": 0.3}, "C2": {"Vzz_1e21_V_per_m2": -0.51, "asymmetry": 0.83}, "As": {"Vzz_1e21_V_per_m2": -6.59, "asymmetry": 0.15, "Vzz_axis": "at 40° to its shortest bond (to Sc)", "isotope": "75As", "quadrupole_coupling_size_MHz": 49.6, "highest_NQR_line_MHz": 24.9}}}, "structure": {"cell": {"a": 13.152, "b": 6.803, "c": 5.887, "beta": 107.75}, "sites": [["Sc", "4i", 0.0931, 0, 0.3998], ["Sc", "4i", 0.4073, 0, 0.5998], ["Sc", "8j", 0.1004, 0.2367, 0.8937], ["C", "2a", 0, 0, 0], ["C", "4h", 0, 0.2547, 0.5], ["As", "4i", 0.2562, 0, 0.82]], "relaxed_in": "r²SCAN", "starting_structure": "a calculated one from the Alexandria database"}, "ground_state": {"method": "r²SCAN", "program": "dft", "energy_above_hull_meV_per_atom": 109, "magnetic_order": "ferromagnetic", "kind_of_order_is_decided_in_this_method": false}, "notes_on_the_results": {"notes": ["By Löwdin's projections, As's p orbital along the axis of Vzz holds 1.42 electrons, and the two across it 1.44 each on average. These counts move charge from anions to cations, so they compare only between sites with like neighbours, and to about 0.03 electron. In our tests an imbalance of under 0.2 electron followed the gradient poorly.", "At Sc1, Sc2, Sc3, C1 and C2, a coarser mesh of k-points may change the gradient by up to a quarter, or by 0.04 × 10²¹ V/m² where it is small.", "Where the asymmetry is near 1, Vzz's sign and axis say little.", "The remaining notes are on the crystal's structure and ground state.", "The magnetic order is undecided, since a rougher run with opposed spins, which are slight within the atomic spheres, ended near or below parallel spins and wasn't followed up. DFT often gives a metal weak moments that the real one lacks, so this one's may not be real."]}, "run_times": {"this_property": ["r²SCAN single point with electric field gradients, 2 runs (13 atoms, spin-polarised): 82 s (384 k-points) and 2.5 min (720 k-points) on 16 vCPUs (Intel Xeon).", "r²SCAN single point (13 atoms, 384 k-points, spin-polarised): 2.6 min on 16 vCPUs (Intel Xeon).", "Together these used 1.7 vCPU-hours."]}}